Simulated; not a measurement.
{"step": "HCO* → CH* + O*", "face": "NiAl(110)", "about": "Part of a network of reactions for the thermal atomic layer deposition of NiAl on itself. The slab was cut from the crystal at rev-vdW-DF2's lattice (a = 2.881 Å), and is 6.2 Å thick, with its lowest 50% of atoms held and Al and Ni outermost. In rev-vdW-DF2 it had the lowest surface energy of 8 endings of 5 low-index faces that aren't polar, each in its smallest cell, at chemical potentials midway between those of the film's equilibria with its two neighbouring solids. In rev-vdW-DF2's tests of this slab with Cl, CO and an adatom, a finer k-mesh than the energies' moved an energy of adsorption by up to 0.02 eV (1.2%), a wider cell (where the site was the same) by 0.01 eV (1.1%), and more held layers by 0.04 eV (2.9%), where the percentages are of those energies' mean size.", "method": "Plane-wave PAW DFT in our DFT code. rev-vdW-DF2 made the structures and vibrations, from starts that learned potentials proposed, and r²SCAN+rVV10, optB88-vdW and RPBE are single points on those structures. optB88-vdW is close kin to rev-vdW-DF2, so their agreement shows little, and RPBE has no dispersion, so it binds large fragments too weakly. A star marks what is adsorbed. Each fragment is alone in its cell on a clean face, where a film that grows is crowded and rough. Energies are electronic, with no zero-point energy unless they say so. The slab is Al32Ni32, with its lowest 32 atoms held, in a cell of 0.94 nm² by 22.5 Å, with a dipole correction. Its k-mesh is 2×2 shifted for structures and 3×3 for energies, which are extrapolated from a Gaussian smearing of 0.2 eV. Each energy had a search for lower electronic states. rev-vdW-DF2's also tested for a magnet, and the other methods have spin only where it found one. Wavenumbers are with the slab held still, so by the reduced mass the stretch of a bond to one of its atoms is too low, by up to about half where that atom is much the lighter. Reactants and products are each at their lowest found, and apart, from runs that aren't among those timed here. Atoms count as bonded within 1.22 times the sum of their covalent radii plus 0.1 Å, and hollows of different stacking aren't told apart.", "search": "The learned potential PET-MAD began 18 scans and 40 guesses with the bonds half made, and refined the lowest, which it also tried at 24 other places. Another learned potential climbed from 32 copies of the lowest tops. DFT tried 2 of the lowest paths, and a lower one may exist. Moves between sites and conformers are taken to be faster than the step. One calculator jumped between all these structures, which is the likely cause of any warning on its trajectory's energy.", "known_errors": ["Against 15 barriers of small molecules on Ru, Rh, Ir and NiAl, derived from measurements (three are those of functionals that match molecular beams, one of them RPBE), the mean absolute error was 0.41 eV (46% of the mean size) in rev-vdW-DF2, 0.50 (55%) in r²SCAN+rVV10, 0.35 (39%) in optB88-vdW and 0.16 (18%) in RPBE. On average rev-vdW-DF2 put the 7 from the gas 0.56 eV (77%) too low, the 5 splittings on the surface 0.29 eV (31%) too low and the 3 recombinations 0.28 eV (22%) too high. In rev-vdW-DF2, 29 differences between them of over 0.2 eV (0.87 on average) were 58% off, and 86% had the right sign. So rev-vdW-DF2 missed our pass mark (0.2 eV and 25%, with differences under 50% off and 85% right in sign). RPBE met it. Trends between faces are barely tested. No measured case had a halogen, a precursor or a large ligand, or was on Mo or a silicide.", "A random 162 steps were searched again on PET-MAD alone, about three times as hard and from another seed. In rev-vdW-DF2 its top was over 0.1 eV lower (about 14% of a typical barrier) in 24, and that much higher in 11. Only 10 of the lower ones were converged saddles that lead to the products, and those were at most 0.5 eV lower.", "As a test of the program alone, VASP made r²SCAN+rVV10 single points on the same structures for 1099 steps of smaller fragments without spin. Its barriers differed from our DFT code's by a mean 0.004 eV (0.6% of their mean size), and by at most 0.03."], "outcome": "The top is a saddle that was converged on DFT's forces, with a negative curvature along its mode. DFT relaxations from its two sides gave the structures before and after it. Those could stop at 0.05 eV/Å, so either may be a shelf and no true minimum.", "top_above_the_reactants_eV": {"rev-vdW-DF2": 0.58, "r²SCAN+rVV10": 0.58, "optB88-vdW": 0.59, "RPBE": 0.8, "range": "0.22 eV, 35% of their mean size (0.01 eV without RPBE)"}, "reaction_energy_eV": {"rev-vdW-DF2": -1.03, "r²SCAN+rVV10": -1.12, "optB88-vdW": -1.11, "RPBE": -0.8, "range": "0.32 eV, 32% of their mean size (0.09 eV without RPBE)", "signs": "agree"}, "rates": {"about": "By transition-state theory, at kT/h over the highest in free energy of the top and the two sides, with no tunnelling, diffusion or count of equivalent paths. Where two fragments meet, a constant is per site, and is to be multiplied by both coverages. The adsorbate's atoms vibrate harmonically on a rigid slab, with imaginary modes and those under 50 cm⁻¹ raised to that, which understates the entropy of what is loosely bound.", "°C": [200, 300, 400], "forward": {"rev-vdW-DF2_zero_point_change_to_the_top_eV": -0.06, "rev-vdW-DF2_prefactor_over_the_top_at_300_°C_per_s": "2.9e+12", "log10_rate_constant_per_s": {"rev-vdW-DF2": [6.8, 7.9, 8.6], "r²SCAN+rVV10": [6.9, 7.9, 8.6], "optB88-vdW": [6.8, 7.8, 8.6], "RPBE": [4.6, 6.0, 7.0], "range": [2.3, 1.9, 1.6], "range_without_RPBE": [0.1, 0.1, 0.0]}}, "backward": {"rev-vdW-DF2_zero_point_change_to_the_top_eV": -0.01, "rev-vdW-DF2_prefactor_over_the_top_at_300_°C_per_s": "1.1e+13", "log10_rate_constant_per_s": {"rev-vdW-DF2": [-4.0, -1.0, 1.1], "r²SCAN+rVV10": [-5.0, -1.8, 0.4], "optB88-vdW": [-5.0, -1.8, 0.5], "RPBE": [-3.9, -0.9, 1.2], "range": [1.1, 0.9, 0.8], "range_without_RPBE": [1.0, 0.8, 0.7]}}}, "in_rev-vdW-DF2": {"apart": {"HCO*": "C to 1 Al and 1 Ni; O to 1 Al", "CH*": "C to 2 Al and 2 Ni", "O*": "O to 2 Al and 1 Ni"}, "along_the_path": {"before": {"eV_against_the_top_on_the_structures_mesh": -0.54, "parting_C1–O3_Å": 1.37, "bonded": "C to 1 Al and 2 Ni; O to 1 Al and 1 Ni"}, "top": {"eV_against_the_top_on_the_structures_mesh": 0.0, "parting_C1–O3_Å": 1.73, "bonded": "C to 2 Al and 2 Ni; O to 2 Al and 1 Ni"}, "after": {"eV_against_the_top_on_the_structures_mesh": -1.18, "parting_C1–O3_Å": 2.61, "bonded": "C to 2 Al and 2 Ni; O to 2 Al and 1 Ni"}}, "at_the_top": {"bonds_to_the_slab_Å": {"C1–Ni(s)": [1.91, 1.96], "C1–Al(s)": [2.27, 2.44], "O3–Al(s)": [1.83, 2.17], "O3–Ni(s)": [1.99]}, "own_bonds_Å": {"C1–H2": 1.1, "C1–O3": 1.73}, "bader_charge_e": -1.77, "bader_charges_e": {"C1": -0.59, "H2": 0.08, "O3": -1.25}, "work_function_eV": {"clean": 4.89, "with_it": 4.77}, "d_band_centre_of_the_bonded_atoms_when_clean_eV": -1.53, "largest_move_of_a_slab_atom_Å": 0.36, "wavenumbers_cm-1": "449i 210 367 449 454 478 735 1041 3001", "structure_Å": "C1 0.00 0.00 1.07; H2 0.19 -0.11 2.15; O3 -1.72 -0.11 1.15; Al(s) 1.65 -1.13 0.01; Al(s) -1.75 1.34 0.03; Ni(s) -0.79 -1.42 -0.02; Ni(s) 0.78 1.33 -0.06; Al(s) -3.32 -1.08 0.05"}}, "run_times": ["a search for a fragment's poses with the learned potential PET-MAD (67 atoms): 112 s on 16 vCPUs (AMD EPYC).", "a search for a step's saddles with the learned potential PET-MAD (67 atoms): 210 s on 16 vCPUs (AMD EPYC).", "rev-vdW-DF2 search for a saddle and its ends in our DFT code, with the learned potential PET-MAD choosing the steps (67 atoms): 255 s on 16 vCPUs (AMD EPYC).", "rev-vdW-DF2 relaxation of a slab in our DFT code (64 atoms): 23 s on 16 vCPUs (AMD EPYC).", "rev-vdW-DF2 single point on a slab in our DFT code, with a search for lower electronic states, 3 runs (64 to 67 atoms): 11 to 148 s each on 16 vCPUs (AMD EPYC).", "r²SCAN+rVV10 single point on a slab in our DFT code, with a search for lower electronic states, 2 runs (64 to 67 atoms): 68 to 71 s each on 16 vCPUs (AMD EPYC).", "optB88-vdW single point on a slab in our DFT code, with a search for lower electronic states, 2 runs (64 to 67 atoms): 18 to 24 s each on 16 vCPUs (AMD EPYC).", "RPBE single point on a slab in our DFT code, with a search for lower electronic states, 2 runs (64 to 67 atoms): 17 to 22 s each on 16 vCPUs (AMD EPYC).", "searches for saddles and their ends with a learned potential, and not DFT (67 atoms): 14 s on one shared H100.", "rev-vdW-DF2 force constants of an adsorbate by finite differences in our DFT code (67 atoms): 137 s on 16 vCPUs (AMD EPYC)."]}